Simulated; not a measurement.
{"material": "amorphous SiO₂/largely crystalline HfO₂ with an oxide layer of 75% Sc and 25% Ag", "family": "dipole layers between amorphous silica and largely crystalline hafnia", "design": {"dopant": "Sc", "codopant": "Ag", "share": 25}, "added_cations_1e14_per_cm2": {"Ag": 1.81, "Sc": 5.44}, "method": "Learned potentials made this structure. NEP89 quenched the two films, and PET-MAD relaxed them, and then, with every mass set to 25 u, melted the middle of the stack at 5000 K, held it at 3200 K for 4.5 ps, cooled it to 1400 K in 9 ps and then to 100 K, and relaxed it. r²SCAN at 500 eV (PAW, Γ point, dipole correction) then relaxed it for up to 12 steps, towards 0.12 eV/Å. Atoms tagged 0 stayed where the potentials put them, and those tagged 2 moved as one body. The undoped stacks' and crystalline oxides' values were calculated beforehand in the DFT code, with the same PAW files. A threshold shift is the vacuum step of a blank, which is the same stack with a layer of HfO₂, less this stack's.", "check_against_measurements": "This method missed its check: for six elements, differences between mean shifts were 0.32 V off, where 0.25 was allowed and predicting no change gives 0.44. That supports a large change's direction, and not its size. The other quantities are unchecked. No measured shift was compared for Ag. Measured with Sc alone, in other stacks: −0.05 V for a whole film of its oxide, with fixed charge taken out (Adachi et al., ECS Transactions 11(4), 157, 2007).", "limits": "There is no silicon channel, gate metal or fixed charge, and the layer was put at the interface by hand. The potentials have no explicit long-range electrostatics. PET-MAD's energies favour large dipoles more than r²SCAN's do, so it probably exaggerates differences between layers. The slab's free faces can set its gap. The melt's height is fixed by an assumed volume for each oxide, which the added thickness mostly repeats.", "note": "This is one small glass. Its step scatters from glass to glass by 0.6 to 1.2 V, depending on the layer, so only the mean of many is a prediction. A state's shares are as the DFT code divides it among the atoms, and another division would give other shares.", "zero_of_the_shifts": "The blank only adds HfO₂ to HfO₂, which should shift nothing, yet its vacuum step lies 0.26 ± 0.05 V from that of the stack with no layer, for an unknown cause. So the zero of these shifts is unsure by about that much, and those from the blank were mostly more negative than the measured ones.", "threshold_shift_of_all_cells_V": {"mean": -0.388, "standard_error": 0.074, "cells": 125, "mean_from_the_stack_with_no_layer": -0.122}, "r2SCAN": {"vacuum_step_hafnia_less_silica_eV": -2.613, "slab_gap_eV": 3.071, "highest_filled_state_shares": {"Si": 0.01, "O": 0.39, "Hf": 0.01, "Ag": 0.57, "Sc": 0.02}, "lowest_empty_state_shares": {"Si": 0.0, "O": 0.43, "Hf": 0.4, "Ag": 0.09, "Sc": 0.07}, "threshold_shift_V": 1.217, "largest_force_left_eV_per_angstrom": 0.087, "dopants": {"Ag": {"effective_coordination_number": 2.7, "oxygen_bond_angstrom": 2.307, "share_of_its_oxygens_on_Si": 0.6, "share_of_its_oxygens_on_Hf": 0.6}, "Sc": {"effective_coordination_number": 4.48, "oxygen_bond_angstrom": 2.069, "share_of_its_oxygens_on_Si": 0.44, "share_of_its_oxygens_on_Hf": 0.68}}, "Si_O_Si_bridges": 40, "oxygens_on_one_Si": 16, "O_O_bonds": 0}, "structure_from_the_learned_potentials": {"cell_angstrom": [10.5, 10.5, 28.0], "elements": "Si O O Si O O O O O O O O O O Si O O O O Si O Si O Si O O O Si O O Si O Si Si O O O O O Si O O Si Si Si Si Si O O O O O O Si Si O O O Si Si Si Si O O O O O O Si Si O O O O Hf O O Hf Hf O O Hf O O O O O Hf Hf O O Hf Hf O O Hf O O O O O Hf O O O Hf Hf Hf O O Hf O O O Hf O O O O O O O O Hf O Hf Hf Hf Hf O O O O O O O O Hf Hf Hf Hf O O O O Ag O O Ag O O O Sc Sc O Sc Sc Sc O O Sc O", "tags": "100111110011010010000000101011011001100100010100000110010011110011111001221221222221111112221121211121212221121212221122112211212111221212221111111111111111111111", "positions_angstrom": [[5.755, 5.25, 9.708], [6.033, 1.217, 6.13], [3.886, 8.082, 8.446], [3.542, 1.744, 11.441], [8.47, 10.08, 12.313], [9.377, 7.114, 10.467], [9.859, 0.373, 9.938], [5.157, 1.632, 11.658], [4.447, 2.524, 7.857], [1.002, 2.716, 5.093], [10.015, 10.404, 14.7], [6.51, 3.797, 9.977], [8.086, 0.843, 7.816], [1.322, 7.733, 9.49], [3.244, 1.565, 8.386], [6.092, 9.52, 7.662], [6.461, 3.113, 15.362], [9.304, 9.105, 7.865], [6.905, 5.936, 5.859], [1.547, 9.244, 5.697], [5.449, 5.414, 8.109], [9.769, 4.477, 8.326], [0.288, 3.91, 7.226], [2.596, 6.413, 5.82], [2.838, 0.432, 12.11], [10.462, 9.365, 5.418], [7.569, 9.904, 9.913], [6.982, 0.121, 6.832], [3.298, 3.012, 12.458], [8.495, 4.714, 11.396], [2.14, 1.703, 5.708], [8.121, 1.981, 11.224], [1.466, 7.091, 12.812], [4.805, 9.402, 8.633], [7.857, 9.764, 5.764], [8.988, 3.356, 9.17], [1.059, 6.157, 11.565], [8.753, 5.523, 7.636], [1.642, 5.239, 5.222], [10.427, 1.335, 13.976], [5.622, 3.816, 5.958], [9.032, 7.354, 5.801], [8.516, 5.862, 6.072], [5.71, 9.841, 14.283], [4.952, 2.414, 6.306], [9.234, 0.723, 11.419], [9.152, 8.893, 6.23], [4.192, 6.049, 5.801], [2.104, 0.169, 5.156], [2.278, 7.878, 5.115], [9.487, 4.816, 5.211], [2.959, 1.942, 9.944], [10.461, 1.22, 12.361], [5.515, 5.344, 6.473], [2.284, 7.912, 8.197], [5.055, 9.569, 10.216], [2.138, 6.531, 7.375], [2.01, 1.713, 7.344], [8.736, 10.266, 8.89], [0.374, 6.599, 10.145], [8.153, 6.337, 11.249], [8.015, 3.447, 10.468], [3.814, 0.082, 8.224], [1.738, 9.137, 7.301], [0.283, 5.249, 9.319], [4.721, 9.319, 13.038], [4.382, 5.334, 10.54], [9.425, 2.523, 14.408], [3.088, 9.548, 12.888], [0.465, 4.179, 5.636], [3.65, 2.209, 5.359], [2.33, 8.327, 12.174], [7.301, 10.075, 22.84], [2.053, 3.064, 22.858], [7.593, 8.235, 18.813], [2.053, 10.069, 22.846], [4.496, 6.561, 22.907], [1.966, 8.193, 18.792], [5.925, 3.064, 21.366], [9.74, 3.068, 22.904], [7.3, 3.072, 22.834], [0.68, 10.07, 21.374], [9.742, 6.571, 22.898], [3.907, 6.982, 15.887], [8.082, 7.068, 12.688], [6.297, 10.071, 19.27], [3.104, 3.335, 18.069], [2.731, 0.752, 15.603], [7.171, 4.79, 18.782], [2.052, 6.571, 22.856], [4.496, 3.059, 22.902], [0.682, 3.071, 21.383], [1.831, 4.843, 18.619], [8.826, 4.992, 15.941], [10.065, 4.819, 21.088], [5.152, 10.03, 17.578], [2.089, 8.317, 20.894], [8.781, 9.859, 18.52], [0.386, 7.563, 13.917], [3.823, 8.688, 18.248], [7.337, 8.319, 20.889], [5.271, 2.624, 13.742], [10.064, 8.32, 21.082], [0.752, 6.578, 19.249], [2.092, 4.822, 20.901], [8.595, 8.32, 22.471], [3.345, 1.312, 22.479], [7.678, 1.324, 18.639], [6.135, 6.636, 19.312], [7.339, 4.827, 20.885], [1.963, 1.475, 18.711], [4.496, 10.062, 22.904], [1.091, 8.402, 16.966], [9.742, 10.07, 22.897], [8.592, 1.319, 22.468], [7.336, 1.32, 20.882], [1.15, 0.841, 16.934], [8.519, 6.473, 18.392], [10.064, 1.322, 21.084], [4.809, 1.312, 21.082], [1.179, 10.082, 19.242], [8.332, 3.29, 18.086], [4.814, 4.816, 21.091], [3.344, 8.311, 22.48], [6.108, 3.046, 19.255], [4.815, 6.783, 17.588], [8.592, 4.819, 22.471], [9.974, 9.996, 16.751], [5.926, 10.065, 21.372], [0.815, 3.076, 19.222], [3.592, 0.874, 17.608], [4.738, 10.095, 15.58], [2.089, 1.324, 20.894], [4.812, 8.313, 21.089], [2.483, 9.63, 14.416], [7.302, 6.57, 22.85], [8.83, 1.204, 16.866], [0.683, 6.57, 21.379], [5.931, 6.566, 21.376], [3.348, 4.812, 22.484], [8.332, 3.082, 15.945], [6.21, 1.293, 17.339], [3.216, 6.293, 18.675], [5.689, 4.914, 17.381], [6.881, 8.776, 14.447], [1.208, 3.842, 15.342], [1.189, 5.559, 16.704], [6.25, 0.772, 13.77], [6.296, 6.416, 14.073], [5.302, 4.567, 13.307], [3.974, 2.322, 15.28], [2.511, 6.155, 13.658], [9.711, 6.481, 16.761], [6.361, 10.398, 11.364], [1.414, 1.81, 14.473], [4.956, 2.939, 17.165], [8.825, 8.64, 13.822], [2.051, 7.178, 15.495], [6.272, 8.292, 17.298], [6.811, 6.376, 10.31], [3.68, 4.983, 12.298], [9.1, 8.29, 16.07]]}, "structure_after_r2SCAN": {"cell_angstrom": [10.5, 10.5, 28.0], "elements": "Si O O Si O O O O O O O O O O Si O O O O Si O Si O Si O O O Si O O Si O Si Si O O O O O Si O O Si Si Si Si Si O O O O O O Si Si O O O Si Si Si Si O O O O O O Si Si O O O O Hf O O Hf Hf O O Hf O O O O O Hf Hf O O Hf Hf O O Hf O O O O O Hf O O O Hf Hf Hf O O Hf O O O Hf O O O O O O O O Hf O Hf Hf Hf Hf O O O O O O O O Hf Hf Hf Hf O O O O Ag O O Ag O O O Sc Sc O Sc Sc Sc O O Sc O", "tags": "100111110011010010000000101011011001100100010100000110010011110011111001221221222221111112221121211121212221121212221122112211212111221212221111111111111111111111", "positions_angstrom": [[5.751, 5.248, 9.694], [6.033, 1.217, 6.13], [3.886, 8.082, 8.446], [3.576, 1.76, 11.398], [8.559, 10.108, 12.279], [9.325, 7.133, 10.348], [9.889, 0.408, 9.878], [5.198, 1.683, 11.549], [4.447, 2.524, 7.857], [1.002, 2.716, 5.093], [10.137, 10.462, 14.597], [6.512, 3.806, 9.98], [8.086, 0.843, 7.816], [1.313, 7.743, 9.485], [3.244, 1.565, 8.386], [6.092, 9.52, 7.662], [6.626, 3.146, 15.182], [9.304, 9.105, 7.865], [6.905, 5.936, 5.859], [1.547, 9.244, 5.697], [5.449, 5.414, 8.109], [9.769, 4.477, 8.326], [0.288, 3.91, 7.226], [2.596, 6.413, 5.82], [2.927, 0.43, 12.083], [10.462, 9.365, 5.418], [7.62, 9.903, 9.91], [6.982, 0.121, 6.832], [3.356, 3.017, 12.429], [8.502, 4.738, 11.37], [2.14, 1.703, 5.708], [8.146, 2.003, 11.219], [1.462, 7.111, 12.755], [4.805, 9.402, 8.633], [7.857, 9.764, 5.764], [8.985, 3.349, 9.154], [0.957, 6.199, 11.551], [8.753, 5.523, 7.636], [1.642, 5.239, 5.222], [10.565, 1.373, 13.853], [5.622, 3.816, 5.958], [9.032, 7.354, 5.801], [8.516, 5.862, 6.072], [5.787, 9.856, 14.161], [4.952, 2.414, 6.306], [9.28, 0.752, 11.36], [9.152, 8.893, 6.23], [4.192, 6.049, 5.801], [2.104, 0.169, 5.156], [2.278, 7.878, 5.115], [9.487, 4.816, 5.211], [2.937, 1.951, 9.932], [10.548, 1.253, 12.245], [5.515, 5.344, 6.473], [2.284, 7.912, 8.197], [5.073, 9.584, 10.211], [2.138, 6.531, 7.375], [2.01, 1.713, 7.344], [8.761, 10.275, 8.865], [0.333, 6.62, 10.098], [8.154, 6.356, 11.203], [8.025, 3.464, 10.451], [3.814, 0.082, 8.224], [1.738, 9.137, 7.301], [0.282, 5.24, 9.318], [4.783, 9.274, 12.964], [4.362, 5.326, 10.496], [9.604, 2.591, 14.292], [3.159, 9.528, 12.822], [0.465, 4.179, 5.636], [3.65, 2.209, 5.359], [2.362, 8.322, 12.118], [7.437, 10.14, 22.646], [2.189, 3.129, 22.663], [7.732, 8.306, 18.603], [2.19, 10.133, 22.651], [4.633, 6.626, 22.712], [2.094, 8.254, 18.616], [6.062, 3.129, 21.172], [9.877, 3.132, 22.709], [7.437, 3.136, 22.639], [0.817, 10.134, 21.179], [9.878, 6.636, 22.703], [4.061, 7.05, 15.686], [8.153, 7.098, 12.635], [6.432, 10.132, 19.097], [3.229, 3.411, 17.852], [2.874, 0.791, 15.462], [7.297, 4.878, 18.586], [2.189, 6.636, 22.662], [4.633, 3.124, 22.707], [0.819, 3.135, 21.188], [1.968, 4.908, 18.41], [9.003, 5.066, 15.827], [10.202, 4.883, 20.894], [5.283, 10.102, 17.428], [2.226, 8.381, 20.7], [8.92, 9.933, 18.395], [0.441, 7.604, 13.906], [3.936, 8.757, 18.052], [7.474, 8.383, 20.694], [5.392, 2.677, 13.585], [10.2, 8.385, 20.888], [0.875, 6.637, 19.058], [2.228, 4.886, 20.706], [8.732, 8.384, 22.276], [3.481, 1.376, 22.285], [7.81, 1.409, 18.468], [6.25, 6.71, 19.121], [7.475, 4.891, 20.69], [2.106, 1.557, 18.53], [4.632, 10.126, 22.71], [1.175, 8.429, 16.815], [9.878, 10.134, 22.702], [8.728, 1.384, 22.274], [7.472, 1.384, 20.688], [1.31, 0.883, 16.783], [8.64, 6.528, 18.239], [10.201, 1.387, 20.89], [4.946, 1.377, 20.888], [1.305, 10.144, 19.063], [8.455, 3.371, 17.934], [4.951, 4.88, 20.897], [3.481, 8.376, 22.285], [6.234, 3.117, 19.067], [4.943, 6.854, 17.395], [8.729, 4.883, 22.277], [10.106, 10.066, 16.631], [6.063, 10.13, 21.177], [0.956, 3.15, 19.04], [3.76, 0.973, 17.482], [4.825, 10.151, 15.448], [2.225, 1.388, 20.7], [4.949, 8.377, 20.894], [2.567, 9.612, 14.356], [7.439, 6.635, 22.656], [9.015, 1.308, 16.757], [0.82, 6.634, 21.185], [6.068, 6.63, 21.182], [3.484, 4.877, 22.29], [8.492, 3.171, 15.793], [6.37, 1.342, 17.15], [3.34, 6.373, 18.489], [5.818, 4.988, 17.186], [6.957, 8.809, 14.376], [1.412, 3.922, 15.088], [1.342, 5.619, 16.531], [6.309, 0.77, 13.6], [6.265, 6.512, 13.953], [5.335, 4.627, 13.211], [4.127, 2.359, 15.133], [2.517, 6.157, 13.575], [9.877, 6.577, 16.622], [6.405, 10.436, 11.305], [1.569, 1.821, 14.32], [5.104, 2.992, 16.964], [8.889, 8.677, 13.747], [2.19, 7.258, 15.363], [6.385, 8.365, 17.12], [6.777, 6.386, 10.319], [3.68, 4.989, 12.237], [9.154, 8.379, 16.02]]}, "run_times": ["melt and quench of 2 cells with the learned potential PET-MAD, 64 runs (162 atoms): 1,986 to 4,595 s each on 4 vCPUs (AMD EPYC, Intel Xeon).", "r²SCAN relaxation, 125 runs (162 atoms): 136 to 668 s each on 16 vCPUs (AMD EPYC, Intel Xeon).", "HSE06 single point, 4 runs (162 atoms): 524 to 683 s each on 16 vCPUs (AMD EPYC)."]}